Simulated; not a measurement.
{"material": "amorphous Ta₀.₉Al₀.₁O₁.₇₅N₀.₄₄ on Si", "family": "amorphous insulators on silicon, germanium and other cubic channels", "design": {"channel": "Si", "host": "Ta", "guest": "Al", "share": 0.1, "nitrogen": 0.2}, "what": "one periodic stack of amorphous Ta₀.₉Al₀.₁O₁.₇₅N₀.₄₄ and Si(001), with two interfaces", "formula": "Al4Ta33N19O76Si88", "method": "A stack is periodic, with two abrupt interfaces on Si(001), and has no native oxide, interlayer, hydrogen or fixed charge. The insulator has just enough extra anions to take the electrons of the faces' cut bonds. The insulator was melted and quenched between the faces by the learned potential PET-MAD, with every mass set to 25 u, under restraints that keep the channel whole, its back bonds free of anions, the anions apart and the film unpolarised. Then r²SCAN relaxed it for up to about eight steps at one k-point, with the channel's inner planes held, and lined up the two sides by the potentials at their atoms. The insulator's edges are medians over 6 cells of the glass alone, which PET-MAD quenched and r²SCAN relaxed. They are from PBE0 with 1/ε∞ of exact exchange, in one snapshot of PET-MAD's zero-point and 300 K vibrations. The channel's edges are HSE06's at r²SCAN's lattice, with the valence edge raised as spin–orbit coupling raises r²SCAN's. The code is our DFT code, but for the channel's lattice and spin–orbit shift and the glass's ε∞, which are VASP's.", "check_against_measurements": {"summary": "This method failed its check, against internal photoemission from one group on 12 channels and photoemission from seven groups on silicon. Between channels, a change in the insulator's conduction edge over the channel's valence edge was 0.68 eV off (root mean square), where 0.5 was allowed and predicting no change gives 0.70. A change of insulator was 0.69 eV off for electrons, against 0.64, and 0.87 for holes, against 0.92. Without silica, both were about twice as far off as predicting no change. Against internal photoemission, the conduction edges of insulators other than silica lay 0.5 eV too low on silicon, on average, and 0.5 eV too high on germanium. Barriers for holes were 0.7 eV too high on average, and Al₂O₃'s and HfO₂'s on silicon 0.9 to 2.3 eV too high. Nine of the alloy channels weren't compared, SiGe among them. The channel's gap, which the barrier for electrons subtracts, is unchecked, as are the density, the permittivity and the bonds.", "properties": {}}, "caveats": ["The potential feels no long-range field, and it sets where the ions near the interface end up, and so the interface's dipole. Melting eight pairs again in r²SCAN moved their mean barriers by up to 0.7 eV, and the standard errors leave that out.", "A stack has a gap if r²SCAN gives it over 0.3 eV at its one k-point. The others are averaged in, and the mean is unsound if they are the majority.", "By our own rule, a cell is partly crystallised if its cations' strongest Bragg peak is over half a perfect crystal's. Glassy ones have 0.15 to 0.4 of it, and some lie between.", "The hybrid's gaps of these glasses can miss those of real films by about 2 eV either way. Silica's is 9.9 eV against a measured 8.9 (Afanas'ev and Stesmans, 2000)."], "against_photoemission": "This very pair wasn't compared. In the check's Ta₂O₅ on Si, the barrier for holes is 0.53 eV above one group's measured value. Nitrogen moves the valence edge, and this design may miss by another amount.", "this_stack": {"electron_barrier_ev": 0.705, "hole_barrier_ev": 2.535, "r2scan_gap_at_one_k_point_ev": 0.887}, "mean_of_all_stacks": {"electron_barrier_ev": 0.437, "hole_barrier_ev": 2.794, "percent_with_a_gap": 80.0}, "partly_crystallised": false, "strongest_bragg_peak_of_the_cations": 0.237, "mean_atom_of_the_channel_faces": {"bonds_to_insulator_anions": 2.0, "bonds_to_insulator_cations": 0.0, "bonds_along_the_face": 0.0, "share_with_under_four_bonds": 0.0}, "largest_force_left_ev_angstrom": 0.09, "quench_ps": 14.1, "structure_from_learned_potential": {"lattice_angstrom": [[10.88, 0.0, 0.0], [0.0, 10.88, 0.0], [0.0, 0.0, 31.59]], "sites_fractional": [["Si", 0.9749, 0.9852, 0.4294], ["Si", 0.2574, 0.2557, 0.4338], ["Si", 0.9703, 0.4655, 0.4281], ["Si", 0.2575, 0.7639, 0.436], ["Si", 0.4617, 0.9736, 0.4328], ["Si", 0.7584, 0.2712, 0.4247], ["Si", 0.4613, 0.4725, 0.4307], ["Si", 0.77, 0.777, 0.4332], ["Si", 0.1197, 0.3638, 0.3879], ["Si", 0.3654, 0.1189, 0.3886], ["Si", 0.1215, 0.8726, 0.3897], ["Si", 0.3638, 0.625, 0.3898], ["Si", 0.6126, 0.3791, 0.3863], ["Si", 0.8661, 0.1214, 0.3857], ["Si", 0.6175, 0.8738, 0.3909], ["Si", 0.8702, 0.6248, 0.3905], ["Si", 0.9962, 0.244, 0.3438], ["Si", 0.2438, 0.9961, 0.3448], ["Si", 0.9984, 0.7468, 0.346], ["Si", 0.2443, 0.4967, 0.3456], ["Si", 0.4944, 0.2443, 0.345], ["Si", 0.741, 0.9952, 0.3446], ["Si", 0.4971, 0.7453, 0.3464], ["Si", 0.7458, 0.5022, 0.3452], ["Si", 0.125, 0.125, 0.3013], ["Si", 0.375, 0.375, 0.3013], ["Si", 0.125, 0.625, 0.3013], ["Si", 0.375, 0.875, 0.3013], ["Si", 0.625, 0.125, 0.3013], ["Si", 0.875, 0.375, 0.3013], ["Si", 0.625, 0.625, 0.3013], ["Si", 0.875, 0.875, 0.3013], ["Si", 0.0, 0.0, 0.2583], ["Si", 0.25, 0.25, 0.2583], ["Si", 0.0, 0.5, 0.2583], ["Si", 0.25, 0.75, 0.2583], ["Si", 0.5, 0.0, 0.2583], ["Si", 0.75, 0.25, 0.2583], ["Si", 0.5, 0.5, 0.2583], ["Si", 0.75, 0.75, 0.2583], ["Si", 0.125, 0.375, 0.2152], ["Si", 0.375, 0.125, 0.2152], ["Si", 0.125, 0.875, 0.2152], ["Si", 0.375, 0.625, 0.2152], ["Si", 0.625, 0.375, 0.2152], ["Si", 0.875, 0.125, 0.2152], ["Si", 0.625, 0.875, 0.2152], ["Si", 0.875, 0.625, 0.2152], ["Si", 0.0, 0.25, 0.1722], ["Si", 0.25, 0.0, 0.1722], ["Si", 0.0, 0.75, 0.1722], ["Si", 0.25, 0.5, 0.1722], ["Si", 0.5, 0.25, 0.1722], ["Si", 0.75, 0.0, 0.1722], ["Si", 0.5, 0.75, 0.1722], ["Si", 0.75, 0.5, 0.1722], ["Si", 0.125, 0.125, 0.1291], ["Si", 0.375, 0.375, 0.1291], ["Si", 0.125, 0.625, 0.1291], ["Si", 0.375, 0.875, 0.1291], ["Si", 0.625, 0.125, 0.1291], ["Si", 0.875, 0.375, 0.1291], ["Si", 0.625, 0.625, 0.1291], ["Si", 0.875, 0.875, 0.1291], ["Si", 0.0022, 0.0012, 0.0846], ["Si", 0.2539, 0.2479, 0.0877], ["Si", 1.0, 0.5002, 0.0863], ["Si", 0.2498, 0.7526, 0.0853], ["Si", 0.501, 0.0022, 0.0856], ["Si", 0.7509, 0.2504, 0.0839], ["Si", 0.4998, 0.5017, 0.0863], ["Si", 0.7531, 0.7494, 0.0878], ["Si", 0.1351, 0.3796, 0.0466], ["Si", 0.3802, 0.1308, 0.0425], ["Si", 0.1326, 0.8786, 0.0403], ["Si", 0.3778, 0.6311, 0.0433], ["Si", 0.6277, 0.3825, 0.0423], ["Si", 0.881, 0.1295, 0.0398], ["Si", 0.6374, 0.8823, 0.0457], ["Si", 0.8788, 0.629, 0.0441], ["Si", 0.0379, 0.2377, 0.0032], ["Si", 0.2394, 0.0275, 0.9979], ["Si", 0.9884, 0.7662, 0.0005], ["Si", 0.271, 0.4864, 0.0019], ["Si", 0.479, 0.2828, 0.0013], ["Si", 0.7829, 0.974, 0.9996], ["Si", 0.5296, 0.7416, 0.0061], ["Si", 0.7305, 0.5334, 0.001], ["Ta", 0.7706, 0.3106, 0.8246], ["O", 0.2118, 0.2044, 0.4797], ["Ta", 0.8969, 0.3892, 0.9248], ["O", 0.5691, 0.7314, 0.8753], ["Ta", 0.4398, 0.4337, 0.5296], ["O", 0.9913, 0.5221, 0.9075], ["O", 0.6973, 0.1994, 0.8693], ["O", 0.4029, 0.0021, 0.6255], ["N", 0.2187, 0.4875, 0.8791], ["O", 0.2373, 0.1207, 0.5659], ["O", 0.2425, 0.7542, 0.6949], ["Ta", 0.9452, 0.2621, 0.7476], ["O", 0.0716, 0.9446, 0.5398], ["Ta", 0.7007, 0.8249, 0.5342], ["N", 0.013, 0.6354, 0.7233], ["O", 0.8448, 0.7739, 0.5627], ["O", 0.1361, 0.9619, 0.6208], ["O", 0.2494, 0.3367, 0.8119], ["Ta", 0.5481, 0.6256, 0.5949], ["O", 0.8632, 0.887, 0.7732], ["O", 0.0438, 0.7015, 0.9598], ["Ta", 0.3219, 0.5976, 0.7033], ["O", 0.8914, 0.3311, 0.8692], ["N", 0.7129, 0.6063, 0.626], ["Ta", 0.6658, 0.1536, 0.9247], ["N", 0.4367, 0.5705, 0.8171], ["Al", 0.1683, 0.3308, 0.6667], ["O", 0.2164, 0.5249, 0.9552], ["O", 0.4568, 0.9325, 0.7055], ["O", 0.2512, 0.0779, 0.8475], ["N", 0.3838, 0.8862, 0.8656], ["O", 0.8343, 0.2705, 0.6263], ["O", 0.2391, 0.985, 0.7723], ["N", 0.2009, 0.6999, 0.8438], ["O", 0.0155, 0.3138, 0.9591], ["O", 0.622, 0.3514, 0.6356], ["N", 0.1996, 0.7017, 0.4801], ["O", 0.0276, 0.4953, 0.4745], ["O", 0.36, 0.3643, 0.4417], ["Ta", 0.5964, 0.1534, 0.5101], ["O", 0.6016, 0.2913, 0.8009], ["N", 0.8933, 0.0256, 0.6046], ["O", 0.7618, 0.6233, 0.7298], ["O", 0.53, 0.0421, 0.8144], ["Ta", 0.5804, 0.8952, 0.8413], ["O", 0.2252, 0.0279, 0.6875], ["N", 0.5015, 0.7367, 0.6392], ["O", 0.4823, 0.8149, 0.9631], ["O", 0.294, 0.0016, 0.949], ["Ta", 0.9111, 0.8356, 0.8346], ["O", 0.8695, 0.6815, 0.8125], ["O", 0.0932, 0.219, 0.6325], ["O", 0.8618, 0.3686, 0.4406], ["Ta", 0.1139, 0.1097, 0.521], ["O", 0.6979, 0.4817, 0.8431], ["N", 0.9933, 0.7387, 0.6294], ["N", 0.864, 0.4021, 0.7731], ["O", 0.6099, 0.4694, 0.5553], ["Ta", 0.1135, 0.6469, 0.9048], ["O", 0.3429, 0.7879, 0.7756], ["O", 0.0707, 0.3244, 0.7122], ["O", 0.0245, 0.0588, 0.47], ["O", 0.7848, 0.2572, 0.9465], ["Ta", 0.4122, 0.76, 0.9124], ["Ta", 0.1363, 0.5735, 0.511], ["Al", 0.9596, 0.1852, 0.6048], ["Al", 0.7289, 0.0521, 0.5976], ["O", 0.4357, 0.5859, 0.9153], ["O", 0.3751, 0.1793, 0.7604], ["O", 0.3045, 0.2436, 0.6553], ["Ta", 0.3557, 0.0687, 0.8983], ["O", 0.9839, 0.7568, 0.8816], ["N", 0.6948, 0.1874, 0.5622], ["Ta", 0.2542, 0.1009, 0.6266], ["O", 0.8838, 0.869, 0.9882], ["N", 0.4983, 0.6214, 0.7179], ["O", 0.2738, 0.5471, 0.7551], ["O", 0.034, 0.6142, 0.5566], ["O", 0.1314, 0.1279, 0.989], ["O", 0.0734, 0.1727, 0.7787], ["O", 0.3641, 0.8671, 0.4468], ["N", 0.4709, 0.2663, 0.5271], ["Ta", 0.2947, 0.9121, 0.7203], ["Ta", 0.2451, 0.8568, 0.8229], ["O", 0.8767, 0.8785, 0.4439], ["N", 0.6822, 0.8353, 0.6893], ["Ta", 0.6976, 0.2246, 0.6714], ["Ta", 0.0035, 0.8962, 0.5935], ["Ta", 0.5422, 0.9139, 0.6465], ["O", 0.6909, 0.225, 0.4682], ["O", 0.5862, 0.2532, 0.7164], ["Ta", 0.654, 0.6623, 0.6847], ["O", 0.4867, 0.3918, 0.8844], ["N", 0.5962, 0.803, 0.7892], ["Ta", 0.5469, 0.5435, 0.8612], ["O", 0.0686, 0.906, 0.8253], ["O", 0.0647, 0.5276, 0.8007], ["O", 0.3203, 0.2336, 0.9084], ["O", 0.8416, 0.1968, 0.7065], ["O", 0.5259, 0.0429, 0.9003], ["N", 0.375, 0.3835, 0.9807], ["N", 0.2169, 0.5027, 0.6663], ["Ta", 0.7152, 0.352, 0.5846], ["O", 0.4117, 0.5232, 0.5851], ["O", 0.7852, 0.4938, 0.9552], ["O", 0.5593, 0.7281, 0.5473], ["Ta", 0.5467, 0.1672, 0.7673], ["Ta", 0.7103, 0.8819, 0.748], ["O", 0.4988, 0.5127, 0.479], ["O", 0.8492, 0.4563, 0.5682], ["Ta", 0.9151, 0.5738, 0.7673], ["Ta", 0.0641, 0.617, 0.6679], ["O", 0.0029, 0.2044, 0.5498], ["Ta", 0.2294, 0.5276, 0.8184], ["O", 0.7281, 0.0131, 0.9533], ["O", 0.6443, 0.9099, 0.5924], ["O", 0.6636, 0.0433, 0.7473], ["Ta", 0.2334, 0.1747, 0.7966], ["O", 0.8398, 0.1807, 0.795], ["O", 0.4987, 0.0403, 0.477], ["Al", 0.4753, 0.6814, 0.7744], ["O", 0.2496, 0.7517, 0.9264], ["O", 0.7188, 0.7429, 0.4807], ["O", 0.5396, 0.2161, 0.9597], ["O", 0.264, 0.4611, 0.5235], ["Ta", 0.8883, 0.6098, 0.5972], ["O", 0.9561, 0.5051, 0.6425], ["O", 0.698, 0.9848, 0.517], ["N", 0.6492, 0.075, 0.6501], ["Ta", 0.3371, 0.4153, 0.9166], ["O", 0.7548, 0.9098, 0.8538], ["O", 0.6268, 0.6375, 0.9898]]}, "structure_after_r2scan": {"lattice_angstrom": [[10.88, 0.0, 0.0], [0.0, 10.88, 0.0], [0.0, 0.0, 31.59]], "sites_fractional": [["Si", 0.9787, 0.9871, 0.4278], ["Si", 0.2616, 0.2568, 0.4324], ["Si", 0.9723, 0.4678, 0.4264], ["Si", 0.2605, 0.7657, 0.4337], ["Si", 0.4662, 0.9734, 0.4308], ["Si", 0.762, 0.2724, 0.4232], ["Si", 0.4654, 0.4733, 0.429], ["Si", 0.7738, 0.7796, 0.4312], ["Si", 0.1221, 0.3652, 0.3876], ["Si", 0.3686, 0.1196, 0.388], ["Si", 0.1233, 0.874, 0.3888], ["Si", 0.3665, 0.6257, 0.3891], ["Si", 0.6157, 0.3795, 0.3855], ["Si", 0.8688, 0.1228, 0.3851], ["Si", 0.6204, 0.8742, 0.3898], ["Si", 0.8724, 0.6265, 0.3896], ["Si", 0.9981, 0.2459, 0.3433], ["Si", 0.2456, 0.9972, 0.3441], ["Si", 0.9998, 0.7484, 0.3451], ["Si", 0.246, 0.4974, 0.3451], ["Si", 0.496, 0.2453, 0.3444], ["Si", 0.7432, 0.9967, 0.344], ["Si", 0.4985, 0.7461, 0.3456], ["Si", 0.7479, 0.5032, 0.3445], ["Si", 0.125, 0.125, 0.3013], ["Si", 0.375, 0.375, 0.3013], ["Si", 0.125, 0.625, 0.3013], ["Si", 0.375, 0.875, 0.3013], ["Si", 0.625, 0.125, 0.3013], ["Si", 0.875, 0.375, 0.3013], ["Si", 0.625, 0.625, 0.3013], ["Si", 0.875, 0.875, 0.3013], ["Si", 0.0, 0.0, 0.2583], ["Si", 0.25, 0.25, 0.2583], ["Si", 0.0, 0.5, 0.2583], ["Si", 0.25, 0.75, 0.2583], ["Si", 0.5, 0.0, 0.2583], ["Si", 0.75, 0.25, 0.2583], ["Si", 0.5, 0.5, 0.2583], ["Si", 0.75, 0.75, 0.2583], ["Si", 0.125, 0.375, 0.2152], ["Si", 0.375, 0.125, 0.2152], ["Si", 0.125, 0.875, 0.2152], ["Si", 0.375, 0.625, 0.2152], ["Si", 0.625, 0.375, 0.2152], ["Si", 0.875, 0.125, 0.2152], ["Si", 0.625, 0.875, 0.2152], ["Si", 0.875, 0.625, 0.2152], ["Si", 0.0, 0.25, 0.1722], ["Si", 0.25, 0.0, 0.1722], ["Si", 0.0, 0.75, 0.1722], ["Si", 0.25, 0.5, 0.1722], ["Si", 0.5, 0.25, 0.1722], ["Si", 0.75, 0.0, 0.1722], ["Si", 0.5, 0.75, 0.1722], ["Si", 0.75, 0.5, 0.1722], ["Si", 0.125, 0.125, 0.1291], ["Si", 0.375, 0.375, 0.1291], ["Si", 0.125, 0.625, 0.1291], ["Si", 0.375, 0.875, 0.1291], ["Si", 0.625, 0.125, 0.1291], ["Si", 0.875, 0.375, 0.1291], ["Si", 0.625, 0.625, 0.1291], ["Si", 0.875, 0.875, 0.1291], ["Si", 0.0031, 0.9996, 0.0845], ["Si", 0.2544, 0.2469, 0.0875], ["Si", 0.0006, 0.4989, 0.0865], ["Si", 0.251, 0.7508, 0.0853], ["Si", 0.5024, 0.0007, 0.0855], ["Si", 0.7517, 0.2488, 0.084], ["Si", 0.5003, 0.5005, 0.086], ["Si", 0.754, 0.7477, 0.0877], ["Si", 0.1338, 0.3774, 0.0462], ["Si", 0.3796, 0.1271, 0.0421], ["Si", 0.132, 0.8749, 0.0401], ["Si", 0.3766, 0.628, 0.0423], ["Si", 0.6278, 0.3798, 0.0419], ["Si", 0.88, 0.1262, 0.0392], ["Si", 0.638, 0.8797, 0.0451], ["Si", 0.879, 0.626, 0.0437], ["Si", 0.0381, 0.2334, 0.0033], ["Si", 0.2371, 0.0245, 0.9983], ["Si", 0.9892, 0.7615, 0.0001], ["Si", 0.2699, 0.4818, 0.0011], ["Si", 0.4795, 0.2782, 0.0013], ["Si", 0.7859, 0.9677, 0.999], ["Si", 0.5311, 0.737, 0.0061], ["Si", 0.7306, 0.5308, 0.0009], ["Ta", 0.7745, 0.2957, 0.8245], ["O", 0.2186, 0.2038, 0.4784], ["Ta", 0.896, 0.3843, 0.9252], ["O", 0.5721, 0.7166, 0.8749], ["Ta", 0.443, 0.4333, 0.527], ["O", 0.9917, 0.5147, 0.9047], ["O", 0.7028, 0.1853, 0.8683], ["O", 0.4075, 0.9965, 0.6247], ["N", 0.2226, 0.4765, 0.8787], ["O", 0.2443, 0.113, 0.5651], ["O", 0.2379, 0.7387, 0.6937], ["Ta", 0.9513, 0.2552, 0.7457], ["O", 0.0755, 0.9418, 0.5378], ["Ta", 0.7056, 0.8223, 0.5326], ["N", 0.0055, 0.6208, 0.7205], ["O", 0.8496, 0.7707, 0.561], ["O", 0.1378, 0.9556, 0.6184], ["O", 0.2604, 0.3247, 0.8119], ["Ta", 0.5534, 0.6209, 0.5928], ["O", 0.88, 0.8711, 0.7732], ["O", 0.0452, 0.6903, 0.9603], ["Ta", 0.3256, 0.5854, 0.703], ["O", 0.8914, 0.325, 0.8691], ["N", 0.7191, 0.5994, 0.6245], ["Ta", 0.6653, 0.1463, 0.9245], ["N", 0.4395, 0.5579, 0.8162], ["Al", 0.1724, 0.3248, 0.6648], ["O", 0.2157, 0.5162, 0.9538], ["O", 0.4552, 0.9245, 0.7036], ["O", 0.2571, 0.0647, 0.8462], ["N", 0.3896, 0.8728, 0.8656], ["O", 0.8419, 0.2661, 0.6241], ["O", 0.2432, 0.9706, 0.7714], ["N", 0.2076, 0.6874, 0.8419], ["O", 0.0151, 0.3113, 0.9592], ["O", 0.629, 0.3444, 0.6358], ["N", 0.2027, 0.7039, 0.4783], ["O", 0.0291, 0.5012, 0.4727], ["O", 0.3646, 0.3652, 0.44], ["Ta", 0.6001, 0.1528, 0.5081], ["O", 0.6119, 0.2652, 0.7981], ["N", 0.8963, 0.0216, 0.6006], ["O", 0.7585, 0.6546, 0.7326], ["O", 0.5322, 0.0228, 0.8141], ["Ta", 0.5876, 0.8782, 0.8407], ["O", 0.2261, 0.0152, 0.6861], ["N", 0.5098, 0.7301, 0.6386], ["O", 0.484, 0.8094, 0.9626], ["O", 0.2918, 0.993, 0.9495], ["Ta", 0.9198, 0.8259, 0.8348], ["O", 0.88, 0.6687, 0.8145], ["O", 0.0975, 0.2113, 0.631], ["O", 0.8646, 0.3704, 0.4391], ["Ta", 0.1219, 0.1071, 0.5195], ["O", 0.6974, 0.4664, 0.8409], ["N", 0.994, 0.738, 0.6297], ["N", 0.8605, 0.3956, 0.7695], ["O", 0.6127, 0.4641, 0.5549], ["Ta", 0.1158, 0.6351, 0.9061], ["O", 0.3464, 0.7732, 0.774], ["O", 0.072, 0.3204, 0.7095], ["O", 0.031, 0.0591, 0.4683], ["O", 0.7838, 0.2528, 0.945], ["Ta", 0.4153, 0.7476, 0.9129], ["Ta", 0.14, 0.5764, 0.5092], ["Al", 0.9654, 0.1794, 0.6022], ["Al", 0.7315, 0.0465, 0.593], ["O", 0.4385, 0.5737, 0.9148], ["O", 0.3837, 0.161, 0.7593], ["O", 0.3077, 0.2359, 0.6546], ["Ta", 0.3545, 0.0581, 0.8986], ["O", 0.9938, 0.7504, 0.8823], ["N", 0.696, 0.1882, 0.561], ["Ta", 0.2577, 0.0927, 0.6258], ["O", 0.8876, 0.8652, 0.9854], ["N", 0.5025, 0.6135, 0.7165], ["O", 0.2783, 0.5286, 0.754], ["O", 0.0413, 0.622, 0.5558], ["O", 0.1308, 0.1251, 0.987], ["O", 0.0873, 0.1671, 0.774], ["O", 0.3667, 0.8689, 0.4449], ["N", 0.4733, 0.2659, 0.5219], ["Ta", 0.2949, 0.8991, 0.7189], ["Ta", 0.2519, 0.8469, 0.8222], ["O", 0.8795, 0.8813, 0.4424], ["N", 0.6814, 0.8343, 0.6868], ["Ta", 0.7053, 0.2156, 0.6699], ["Ta", 0.0052, 0.8911, 0.5907], ["Ta", 0.5497, 0.9108, 0.6455], ["O", 0.6966, 0.2235, 0.4668], ["O", 0.5926, 0.2293, 0.7147], ["Ta", 0.6538, 0.6615, 0.6823], ["O", 0.4906, 0.3797, 0.8842], ["N", 0.6026, 0.7861, 0.7894], ["Ta", 0.5499, 0.5308, 0.8606], ["O", 0.0779, 0.8971, 0.8261], ["O", 0.0744, 0.5125, 0.7988], ["O", 0.3198, 0.2238, 0.9078], ["O", 0.8495, 0.1849, 0.7052], ["O", 0.5235, 0.0413, 0.9001], ["N", 0.3742, 0.3781, 0.9803], ["N", 0.2231, 0.4946, 0.6646], ["Ta", 0.7213, 0.35, 0.5843], ["O", 0.4141, 0.524, 0.5826], ["O", 0.7862, 0.4915, 0.9547], ["O", 0.5651, 0.7225, 0.5453], ["Ta", 0.5565, 0.1389, 0.7653], ["Ta", 0.7278, 0.8466, 0.7478], ["O", 0.5049, 0.5138, 0.4775], ["O", 0.8543, 0.4556, 0.5659], ["Ta", 0.9295, 0.5601, 0.7698], ["Ta", 0.0721, 0.6171, 0.6668], ["O", 0.0108, 0.2024, 0.5479], ["Ta", 0.2422, 0.5166, 0.8189], ["O", 0.7277, 0.0072, 0.9528], ["O", 0.6454, 0.9042, 0.5906], ["O", 0.6721, 0.0111, 0.7489], ["Ta", 0.2433, 0.1638, 0.7953], ["O", 0.8577, 0.1741, 0.795], ["O", 0.5078, 0.0357, 0.4754], ["Al", 0.4799, 0.6699, 0.7733], ["O", 0.2527, 0.7431, 0.926], ["O", 0.7224, 0.7445, 0.4787], ["O", 0.5413, 0.2117, 0.9598], ["O", 0.2685, 0.4627, 0.5201], ["Ta", 0.8962, 0.6056, 0.5957], ["O", 0.9729, 0.5018, 0.6378], ["O", 0.7057, 0.9848, 0.5182], ["N", 0.6569, 0.0684, 0.6467], ["Ta", 0.3406, 0.4031, 0.9169], ["O", 0.7606, 0.8974, 0.8531], ["O", 0.6271, 0.6337, 0.9883]]}, "definitions": "The barrier for holes is the channel's valence edge less the insulator's, and that for electrons is the insulator's conduction edge less the channel's. By our own rule, the glass's valence edge passes over one filled level for every 20 anions, which in oxides usually puts it 0.2 to 0.7 eV under the highest, and with nitrogen can put it further. Its conduction edge passes over up to as many empty levels that are spread over fewer than ten atoms.", "run_times": ["r²SCAN and HSE06 on the channel's crystal in our DFT code (8 atoms): 26 s on 16 vCPUs (Intel Xeon).", "melt, quench and vibrations of the glass with PET-MAD, 6 runs (102 atoms): 2,300 to 2,448 s each on 4 vCPUs (AMD EPYC).", "r²SCAN relaxation of the glass in our DFT code, 6 runs (102 atoms): 252 to 1,337 s each on 16 vCPUs (AMD EPYC, Intel Xeon).", "levels of the glass in our DFT code, once with HSE06 and twice with dielectric-dependent PBE0, 6 runs (102 atoms): 304 to 1,390 s each on 16 vCPUs (AMD EPYC, Intel Xeon).", "melt and quench of the insulator on the channel with PET-MAD, 10 runs (220 atoms): 478 to 1,344 s each on 16 vCPUs (AMD EPYC, Intel Xeon).", "r²SCAN relaxation of the stack in our DFT code, 10 runs (220 atoms): 142 to 582 s each on 16 vCPUs (AMD EPYC, Intel Xeon)."]}